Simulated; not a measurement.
{"formula": "FeIr2Al4", "space_group": "R-3m", "property": "magnetocrystalline anisotropy and orbital moments", "method": {"name": "r²SCAN with spin–orbit coupling, in the projected form, by second variation, summed by tetrahedra", "program": "dft", "known_error": "On 20 ferromagnetic metals in our tests, given their measured structures and orders, it had the measured easy direction for 16 and the anisotropy constant within a factor of two for 10, but another order can reverse its sign. r²SCAN has no unique form for spins that can tilt. On 60 random magnets with small cells, in the DFT code but with smearing, older PAW data and coarser k-meshes, the spin–orbit part in its multicollinear form, which we trust less, differed from the projected form's by a median of 21%, and had the other sign for 6. In the projected form, second variation came within 10% of self-consistent runs for 56 of the 58 of those that had both."}, "notes": ["With so heavy an element, second variation can be a third off a self-consistent result.", "The anisotropy is for 0 K, and includes the dipolar energy. We haven't tested the orbital moments against measurements.", "An element's sites are numbered as they come in the structure.", "The remaining notes are on the crystal's structure and ground state.", "r²SCAN puts the magnetic metals Cr, Fe and Co too low in energy beside many of their compounds, so one that has been made can seem unstable, most of all where that element is among its competing phases.", "r²SCAN can give a metal moments that are too large, or that the real one lacks, and can choose the wrong order."], "values": {"anisotropy_constant_MJ_per_m3": -2.38, "anisotropy_energy_meV_per_magnetic_atom": -1.5, "easy_plane_at_right_angles_to": "c", "direction_is_clear_of_the_k_point_error": true, "field_that_turns_it_out_of_the_plane_T": 22, "spin_magnetisation_T": 0.27, "orbital_moments_μB": {"spins along c": {"Fe": 0.104, "Ir": 0.019, "Al2": -0.003}, "spins along a": {"Fe": 0.084, "Ir": 0.015, "Al2": 0.0}}}, "structure": {"cell": {"a": 4.229, "c": 19.833}, "sites": [["Fe", "3a", 0, 0, 0], ["Ir", "6c", 0, 0, 0.2565], ["Al", "6c", 0, 0, 0.1298], ["Al", "6c", 0, 0, 0.3878]], "relaxed_in": "r²SCAN", "starting_structure": "a calculated one from the Alexandria database"}, "ground_state": {"method": "r²SCAN", "program": "dft", "energy_above_hull_meV_per_atom": 23, "magnetic_order": "ferromagnetic"}, "notes_on_the_results": {"notes": ["Spin–orbit coupling is added to the collinear state by second variation. In r²SCAN the spin moments within atomic spheres are Fe 2.53, Ir 0.05 μB.", "The spins lie in the plane at right angles to c. Along c they cost 1.52 meV per magnetic atom more, so K = −2.38 MJ/m³, to within about 0.12 from the k-points and how they are summed.", "In meV per magnetic atom, the energy along a less that along c is made of −1.50 from spin–orbit coupling in second variation with smearing, −0.01 from removing the smearing and −0.02 from the dipolar fields between the atoms (without a sample's shape). Half the change in each element's spin–orbit energy is Fe +0.29, Ir −1.43, Al +0.00. That splits what two elements cause together equally between them, and would add up to the first part if second order were exact.", "Orbital moments are means over a site's atoms, projected on orthogonalised (Löwdin) atomic orbitals, in second variation, and positive where parallel to the atom's spin.", "As a magnet it has no easy axis, and so no magnetic hardness.", "The dipolar part is summed over the spin density of the run without spin–orbit coupling. It leaves out each atom's field on itself, taking an atom to be all the points that lie nearest to it.", "In its projected form, r²SCAN sees the spin density only along the direction that is being tested, so a tilt of the spins away from that direction has no exchange field.", "The finest k-mesh has 10,584 points. The directions' energies are summed on it by tetrahedra, which have no smearing but converge more slowly with the k-mesh. The density, the spin and orbital moments and the elements' shares have a Gaussian smearing of 0.1 eV. The PAW data and the cutoff, of 627 eV, are the defaults of the DFT code."]}, "run_times": {"this_property": ["r²SCAN single point (7 atoms, 392 k-points, spin-polarised): 11 s on 4 vCPUs (Intel Xeon).", "NumPy and SciPy, dipolar sum over the spin density: 2 s on 4 vCPUs (Intel Xeon).", "r²SCAN single point with force-theorem magnetic anisotropy, continued from the converged state, 3 runs (7 atoms, 392 k-points, spin-polarised): from 26 s to 3.0 min (10,584-point k-mesh for the non-self-consistent bands) on 4 vCPUs (Intel Xeon), summing to 4.8 min.", "Together these used 20 vCPU-minutes."]}}